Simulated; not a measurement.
{"formula": "WMo3S8", "space_group": "P-6m2", "property": "vacancy", "of": {"defect": "Mo vacancy", "site": ["Mo", "1b", 0, 0, 0.5], "charge": 0}, "method": {"name": "r²SCAN+rVV10 supercell, relaxed in a fixed cell", "program": "dft", "known_error": "In 25 pure metals the vacancy's energy was 0.3 eV from the measured one on average and up to 1.1 eV off, and five vacancies other than O's in compounds with a gap were 0.2 to 1.1 eV too low; no alloy or metallic compound was checked, and of magnetic compounds only two oxides, whose O vacancies were 0.3 and 0.9 eV too high."}, "notes": ["Those differ slightly, which adds to the error of any difference between the runs, and can by itself fail a check.", "It is in a supercell of 108 atoms that repeats every 9.5 Å.", "In the compound the chemical potential of Mo is at most its element's, and wherever it is lower, the vacancy costs less by as much.", "This functional tends to spread holes that may really be localised, with a distortion and a deep level, and no starting structure was made to localise a single one.", "Only the neutral defect was calculated, though in a crystal with a gap a charged one may cost less.", "An element's sites are numbered in the order in which the structure lists them.", "The values leave out spin–orbit coupling."], "caution": "The crystal's structure or ground state is in some doubt; see the notes after the results.", "structure": {"cell": {"a": 3.172, "c": 24.897}, "sites": [["W", "1a", 0, 0, 0], ["Mo", "1b", 0, 0, 0.5], ["Mo", "2h", "1/3", "2/3", 0.2503], ["S", "2g", 0, 0, 0.1878], ["S", "2g", 0, 0, 0.3128], ["S", "2h", "1/3", "2/3", 0.0627], ["S", "2h", "1/3", "2/3", 0.4375]], "relaxed_in": "r²SCAN+rVV10", "starting_structure": "a calculated one from the Alexandria database"}, "values": {"formation_energy_with_its_atom_put_in_its_element_eV": 7.42, "the_same_with_no_atom_moved_eV": 7.54, "element_as": "bcc Mo (space group Im-3m)", "change_of_net_moment_muB": null}, "ground_state": {"method": "r²SCAN+rVV10", "program": "dft", "energy_above_hull_meV_per_atom": 0, "magnetic_order": "none"}, "notes_on_the_results": {"notes": ["Of the sites that DFT relaxed, the cheapest is Mo1.", "Relaxing moves the nearest atoms: 6 S by under 0.01 Å.", "It has a moment of 2.39 μB. This cell's electrons don't divide between the spins in whole numbers, as a lone defect's would, so its moment is unsure. The crystal's gap in r²SCAN+rVV10 is 1.00 eV, and the vacancy leaves 1.0 empty states in it, about 0.6 eV above the valence band, and 5.0 holes in the valence band or near it. Electrons or holes crowd the band of so small a cell, and an estimate of that, 0.07 eV, has been taken off the energy.", "A learned potential (PET-OMat) gave DFT its first guesses. It also pushed the atoms around this vacancy to look for other minima, and the lowest that it reached in that way led DFT to a higher form. 11 further starting structures for DFT had a new bond or two between the vacancy's anions. Those gave no clearly lower form. Also relaxed: Mo2 from its first guess, at the same energy (its largest move is S's 0.04 Å); Mo1 from a pushed guess, 0.22 eV higher (its largest move is S's 0.64 Å and its shortest new contact is S–S at 2.07 Å); Mo2 from a pushed guess, 0.23 eV higher (its largest move is S's 0.64 Å and its shortest new contact is S–S at 2.07 Å); Mo1 from a starting structure with bonded anions, 0.90 eV higher; Mo2 from a starting structure with bonded anions, 0.91 eV higher.", "The remaining notes are on the crystal's structure and ground state.", "The crystal's relaxation began in space group P3m1 with 12 atoms in the primitive cell, and ended within 0.03 Å of the higher symmetry of space group P-6m2.", "At its size, the gap in r²SCAN+rVV10 is typically 20 to 40% too narrow, by our tests, and can be under half the real one."]}, "run_times": {"this_property": ["The learned potential PET-OMat, relaxations of a supercell with a vacancy (107 atoms, 2 defect positions): 47 s on 16 vCPUs (AMD EPYC).", "r²SCAN+rVV10 relaxation in a fixed cell, 29 runs (4 k-points): from 29 s (108 atoms, 5 steps) to 2.1 min (107 atoms, spin-polarised, 5 steps) on 16 vCPUs (AMD EPYC), summing to 38 min.", "r²SCAN+rVV10 single point, 46 runs (107 atoms, spin-polarised): from 33 s to 3.2 min (both of those: 4 k-points) on 16 vCPUs (AMD EPYC), summing to 55 min.", "r²SCAN+rVV10 single point (12 atoms, 162 k-points): 14 s on 4 vCPUs (AMD EPYC).", "r²SCAN+rVV10 single point, with its SCF unconverged, 2 runs (107 atoms, 4 k-points, spin-polarised): 16 to 19 min each on 16 vCPUs (AMD EPYC).", "r²SCAN+rVV10 single point, 2 runs (107 atoms, 4 k-points, spin-polarised): 23 to 24 min each on 32 vCPUs (AMD EPYC).", "Together these used 60 vCPU-hours.", "Its runs, timed or not, include those on the perfect crystal, but not any shared ones behind its element's energy."]}}